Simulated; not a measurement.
{"formula": "La2MgPd3P4", "space_group": "P-4m2", "property": "orbital make-up of the electronic states", "method": {"name": "r²SCAN, with Löwdin's projections of the states", "program": "our DFT code", "known_error": "In our tests on 61 crystals, our DFT code and VASP agreed within 0.05 eV on a centre and 1 point on a share nine times in ten, but another choice of orbitals often changes a share by 10 to 60% of itself, and typically moves a centre by 0.1 eV, or by 0.3 for an early metal's d and 0.7 for a metal's p."}, "notes": ["Our DFT code projects the states on free atoms' orbitals, made orthogonal by Löwdin's method, and our own script averages over energy, so counts and shares are approximate.", "A shell's centre is the mean energy of the middle 80% of its filled states, over all its element's atoms, and its marks are the means around their 10% and 90% points. Its count includes its share of the bonds, so a formally empty shell has one too.", "Energies are from the Fermi level, and states are counted down to −12 eV, or −17 for La 5d and P 3p. A shell may have gaps between its marks, so its centre is a mean and needn't be a level. Weight in a distant band can pull a mark far out, and the centre too.", "Densities of states are of both spins, and are converged to about 5%, except beside narrow peaks and in dips. Those at the Fermi level are averaged over about 0.1 eV, so beside a steep edge they take in its tail.", "The rest of the states lies in shells that aren't named, such as most elements' outer s, or in no orbital, as between the atoms. Most metals' empty p shells aren't projected on, so their neighbours' counts and shares take in part of that weight.", "The d shell of La is wide enough to take in part of the neighbours' states, so its weight in the filled states and at the Fermi level can be too high.", "The f shell of La is empty in the free atom, so its count is mixed in from other states, and its weight in the filled states and at the Fermi level depends much on the projection."], "structure": {"cell": {"a": 4.328, "c": 9.955}, "sites": [["La", "2g", 0, 0.5, 0.2667], ["Mg", "1a", 0, 0, 0], ["Pd", "1b", 0.5, 0.5, 0], ["Pd", "2g", 0, 0.5, 0.6079], ["P", "1c", 0.5, 0.5, 0.5], ["P", "1d", 0, 0, 0.5], ["P", "2g", 0, 0.5, 0.8563]], "relaxed_in": "r²SCAN", "starting_structure": "a calculated one from the Alexandria database"}, "values": {"filled_shells": {"La 5d": {"electrons_per_atom": 2.1, "centre_eV": -3.42, "lower_mark_eV": null, "upper_mark_eV": -0.9}, "La 4f": {"electrons_per_atom": 0.2, "centre_eV": -2.08, "lower_mark_eV": -5.8, "upper_mark_eV": -0.3}, "Pd 4d": {"electrons_per_atom": 9.2, "centre_eV": -4.02, "lower_mark_eV": -6.1, "upper_mark_eV": -1.8}, "P 3p": {"electrons_per_atom": 3.8, "centre_eV": -3.96, "lower_mark_eV": -6.5, "upper_mark_eV": -1.2}}, "states_at_the_fermi_level_per_eV_per_atom": 0.32, "mean_states_per_eV_per_atom_in_ranges_from_the_fermi_level": {"−1.5 to 0 eV": 0.36, "−0.3 to 0 eV": 0.26, "0 to 0.3 eV": 0.3, "0 to 1.5 eV": 0.44}, "shares_at_the_fermi_level_percent": {"P 3p": 40, "Pd 4d": 28, "La 5d": 14, "La 4f": 6, "the rest": 11}, "states_at_the_fermi_level_per_eV_per_atom_of_its_element": {"La 5d": 0.23, "La 4f": 0.1, "Pd 4d": 0.29, "P 3p": 0.32}}, "ground_state": {"method": "r²SCAN", "program": "our DFT code", "energy_above_hull_meV_per_atom": 79, "magnetic_order": "none"}, "notes_on_the_results": {"notes": ["Part of La 5d lies far down, among the s bands, which pull its lower mark down to −9.4 eV, so that isn't given as a value.", "Within 1.5 eV of the Fermi level the density of states, per eV and atom and averaged over about 0.1 eV, is highest (1.02) at the upper end of that range. Within 1.5 eV of the Fermi level it is lowest (0.25) at +0.50 eV."]}, "run_times": {"this_property": ["Our DFT code, r²SCAN single point with density of states (10 atoms, 256 k-points, 1,575-point k-mesh for the density of states): 23 s on 16 vCPUs (AMD EPYC)."]}}